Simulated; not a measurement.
{"material": "amorphous Ta₇₉Si₁₂La₉ oxide", "nominal_atomic_percent": {"La": 2.69, "O": 70.15, "Si": 3.58, "Ta": 23.58}, "how_its_cells_were_made": "The learned potential PET-MAD-S 1.6 cooled 6 melts of about 99 atoms (starting temperature 3800 to 4500 K) at 84 to 98 K/ps, with its pressure corrected to DFT's, to 45% of their starting temperature, and then to 300 K in a few ps. VASP, in r²SCAN+rVV10 without spin, then relaxed each glass's atoms and volume at 0 K. Springs kept the hot anions from pairing. So fast a quench leaves more disorder than a real glass has, and the composition may really crystallise or unmix.", "cell": "Number 5 of 6. One cell's values scatter about the glass's.", "atoms_in_the_cell": {"La": 2, "O": 71, "Si": 4, "Ta": 24}, "structure": {"method": "A learned potential's quench, last relaxed in r²SCAN+rVV10 by our DFT code.", "cubic_cell_side_angstrom": 11.382, "positions_angstrom": {"La": [[1.14, 7.77, 3.14], [6.19, 10.01, 4.98]], "O": [[7.34, 7.73, 1.06], [5.48, 5.68, 3.59], [8.34, 9.08, 4.76], [0.03, 9.05, 9.95], [5.98, 9.75, 7.53], [5.58, 5.66, 7.54], [2.6, 9.34, 4.35], [6.36, 5.26, 10.01], [9.31, 7.69, 10.96], [5.59, 2.57, 1.14], [1.62, 6.07, 10.25], [10.57, 4.71, 10.61], [3.6, 3.27, 2.95], [10.02, 7.75, 6.24], [11.21, 2.17, 0.45], [6.09, 9.87, 2.63], [4.45, 0.21, 9.77], [3.29, 0.53, 3.46], [4.1, 5.01, 0.68], [8.17, 2.06, 6.83], [2.43, 6.62, 1.59], [11.18, 10.23, 4.19], [6.77, 9.64, 10.72], [8.03, 0.19, 4.64], [1.21, 5.99, 7.56], [9.27, 5.31, 5.23], [2.33, 8.49, 11.22], [11.06, 0.55, 7.73], [8.97, 2.99, 1.07], [8.03, 0.62, 11.36], [0.95, 9.4, 7.36], [1.47, 0.43, 5.56], [2.86, 3.99, 6.86], [10.85, 3.64, 2.98], [4.34, 10.03, 0.41], [5.93, 0.59, 6.18], [0.44, 4.41, 5.45], [9.94, 5.78, 1.5], [10.65, 6.96, 8.73], [9.0, 9.47, 2.21], [4.91, 7.47, 1.21], [11.2, 8.31, 1.21], [4.12, 3.54, 9.93], [9.73, 0.69, 2.64], [9.08, 9.15, 8.75], [5.9, 1.45, 3.67], [10.68, 10.96, 0.23], [10.51, 2.19, 5.73], [10.54, 3.83, 7.99], [7.93, 6.68, 3.04], [3.84, 6.08, 5.61], [2.03, 11.0, 10.72], [4.36, 6.89, 9.68], [9.13, 1.73, 9.34], [10.2, 7.46, 3.51], [2.1, 5.41, 3.78], [2.11, 1.4, 8.31], [1.43, 10.22, 2.04], [6.77, 7.58, 8.88], [8.41, 2.92, 4.24], [3.44, 10.83, 7.3], [7.03, 0.14, 8.89], [6.69, 2.53, 10.06], [6.08, 3.66, 5.52], [1.22, 7.21, 5.51], [3.59, 1.03, 0.87], [6.94, 6.89, 5.51], [1.51, 3.68, 9.3], [1.26, 4.16, 1.19], [4.67, 2.05, 7.79], [6.78, 4.8, 1.06]], "Si": [[7.68, 1.27, 9.91], [10.08, 8.2, 9.67], [3.57, 11.29, 11.1], [5.74, 6.33, 9.0]], "Ta": [[2.7, 4.74, 2.07], [3.12, 2.97, 8.41], [7.08, 1.99, 5.18], [10.56, 3.97, 1.03], [10.15, 3.69, 4.66], [0.25, 7.69, 7.07], [4.5, 1.73, 2.44], [5.66, 3.78, 11.04], [5.04, 0.2, 7.91], [5.88, 9.12, 0.98], [0.27, 4.99, 9.15], [8.79, 7.11, 4.78], [9.69, 1.13, 0.84], [0.77, 9.79, 0.19], [9.37, 7.58, 1.53], [6.31, 6.24, 2.01], [2.0, 5.36, 5.76], [5.62, 5.5, 5.61], [7.22, 9.4, 8.95], [3.04, 6.83, 11.1], [9.38, 10.48, 3.72], [1.46, 11.3, 7.29], [9.92, 2.08, 7.59], [1.81, 10.85, 3.82]]}}, "density": {"method": "The volume that VASP's r²SCAN+rVV10 gave after the learned potential's quench.", "known_error": "It was 4% from the measured density (root mean square) in 45 oxide glasses and dense films.", "g_per_cm3": 6.61}, "thermal_conductivity": {"method": "Calculated by the harmonic theory of Allen and Feldman, in r²SCAN+rVV10 without spin, by our plane-wave PAW DFT code. That relaxed the cell's atoms again at its volume, to 0.003 eV/Å, and found its force constants by perturbation theory, at 500 eV and Γ. They were interpolated to 4×4×4 wavevectors, with the long-ranged forces of the Born charges. A mode's diffusivity sums its couplings to the others by the heat flux, and we gave that sum's delta function a Gaussian's standard deviation of 1.1 meV, which is four spacings of the lower half of the modes. The modes have Bose–Einstein statistics, and the structure is frozen at every temperature. Anharmonicity, the long free paths of sound waves, any electrons' heat and a film's interfaces are left out.", "known_error": "It usually reads low, and it failed its check on films. For about 55 bulk oxide glasses at room temperature, it gave a median 0.8 of the measured value, and 0.65 to 1.1 for eight in ten. About a quarter of those were measured as diffusivities, which we multiplied by our own heat capacities. For 19 oxide and nitride films the median was 0.8 too, but that range was 0.5 to 1.6, and it predicted the changes between one laboratory's films no better than assuming none. In–Zn and In–Ga–Zn oxides read 0.45 to 0.75, and no oxide of Hf or Zr could be checked. Other temperatures are nearly unchecked, and the cold values can be much lower still, as Si₃N₄'s was at 100 K.", "at_300_k_w_per_m_k": 0.689, "along_x_y_and_z_at_300_k_w_per_m_k": [0.659, 0.693, 0.717], "by_temperature_w_per_m_k": {"100 K": 0.37, "150 K": 0.493, "200 K": 0.579, "250 K": 0.642, "300 K": 0.689, "400 K": 0.753, "500 K": 0.792, "600 K": 0.816}}, "dielectric_response": {"method": "Perturbation theory in r²SCAN+rVV10 by our DFT code, on a shifted 2×2×2 mesh, with the ions' part from the harmonic modes at Γ. One soft mode can dominate that part in a cell.", "known_error": "These weren't themselves checked against measurements. In 356 oxide cells both constants were a median 2% above those of a method in VASP, whose static constant erred by about 25% against measured oxides. That one was 1.6 to 1.8 times too high for five of nine films with much La or Zr, and only 0.4 to 0.6 of the four highest measured constants, those of Nb₂O₅, SrTa₂O₆, LaLuO₃ and a bismuth borate.", "electronic_dielectric_constant": 3.91, "static_dielectric_constant": 17.3, "mean_born_charges_e": {"La": 4.21, "O": -2.44, "Si": 4.14, "Ta": 6.18}}, "run_times": ["r²SCAN+rVV10 relaxation, perturbation theory with a field and Allen–Feldman sums in our DFT code (101 atoms): 642 s on 16 vCPUs (AMD EPYC)."]}